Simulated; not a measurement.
{"property": "capture of carriers at a defect's level", "host": "zircon, ZrSiO₄", "formula": "ZrSiO4", "space_group": "I4_1/amd", "defect": "a vacancy of O", "symbol": "v_O", "level": "(+2/+1)", "series": ["Capture at the levels of v_O in zircon, ZrSiO₄", "Capture at the (+2/+1) level of v_O in zircon, ZrSiO₄, alone and with a neighbouring defect", "Capture at the (+2/+1) level of defects on a site of O in zircon, ZrSiO₄", "Capture at the (+2/+1) level of a vacancy on an anion's site, in several hosts"], "method": "Every value is calculated by DFT, and not measured, in our plane-wave PAW DFT code. Each is under its method's name: the screened hybrid HSE06; DD-r²SCAN, which is r²SCAN with a share of 1/ε∞ = 0.257 of unscreened exact exchange; the middle-range hybrid HISS; or plain r²SCAN, whose gap is too narrow. The cell has 180 sites, on r²SCAN's lattice, with one mean-value k-point and smooth cutoffs centred on 510 eV (HSE06 and HISS) and 540 eV (DD-r²SCAN and r²SCAN). Each charge's start came from a search of many sites, shapes and spins in r²SCAN and HSE06, on an earlier build. HSE06 relaxed those starts. To find two states that a downhill path joins, one charge's structure is then given the other charge and relaxed. Each method relaxed both states at those spins, and followed each along the line through the minima, with closed shells kept unpolarised. Lower electronic states were searched for at both minima's structures, and not at the other points. The points take a looser SCF tolerance than the default, which moved a test's energy by under 0.2 meV. Where the carrier leaves its orbital on the defect, the difference of the two curves is extended as a straight line. Levels have Kumagai and Oba's correction (Phys. Rev. B 89, 195205), and count from that method's own band edges. The ions beyond the cell are added, as a second vibration that a point charge displaces, to the relaxation energies, Huang–Rhys factors, light, barriers and cross-sections. Cross-sections follow Alkauskas, Yan and Van de Walle (Phys. Rev. B 90, 075202), on each method's anharmonic curves. All take HSE06's electron–phonon coupling with the bands within 26 meV of the edge, uncorrected for the cell's charge, and a point charge's Sommerfeld factor at HSE06's harmonic mean mass. That analysis is by our own code. There is no spin–orbit coupling, dispersion term, vibrational entropy or narrowing of the gap by vibrations.", "lab_check": {"result": "This kind missed most of the marks that were set before it was compared with measurements. Only its levels passed. The figures are HSE06's, mostly for Si, Ge and GaN, and no gate oxide or silicon nitride was checked.", "levels": "Passed in HSE06 and DD-r²SCAN, and missed in the other two. 55 of 57 were found, and missed by 0.13 eV on average (10% of the gap), and by up to 0.67. DD-r²SCAN's missed by 0.13, HISS's by 0.18 and r²SCAN's by 0.28. Differences within a host missed by 0.14 eV, which is 90% of their mean size, though those over 0.2 eV had the right sign in 93% of pairs. The only three in oxides (Ga₂O₃ and ZnO) were all about 0.4 eV too shallow (34 to 71% of their depth). HSE06's gaps of GaN and AlN are 8% too narrow, and the other hybrids' 5 to 16% too wide. Oxides' gaps may be further off.", "relaxation_energies": "Missed. 20 were too large by 0.17 eV on average (53% of the measured mean), as an offset and not a factor, and the other hybrids' were larger still. In GaN about 0.07 eV of that comes from how the measured ones are defined. Changes within a host were good to 28%, and those over 0.1 eV had the right sign in 96% of pairs. Ten phonon energies were 37% too low, largely as they leave out the ions beyond the cell.", "light": "Missed. All 16 energies were too low, by 0.45 eV on average (17%; DD-r²SCAN's missed by 12% and HISS's by 11%) and by up to 1.3 in ZnO, though changes over 0.2 eV within a host all had the right sign. Ten widths in GaN were within 11% on average, but their order was unreliable.", "cross_sections": "Missed badly. 30 of 44 got a value. The 16 that release under three times their relaxation energy were off by a median factor of 10, and by up to 10⁵. The other 14 were off by a median factor of about 6,000, and by up to 10¹⁰ or more, nearly all too low, as were all 7 at attractive centres.", "barriers": "Missed. The cross-sections' own had a value for only 11, which missed by 0.02 eV on average, or as much as their size. Of the 16 classical barriers on the curves, 8 were under 0.1 eV, and the rest were 0.12 to 2.3 eV. So a high barrier or a small cross-section here doesn't show that the real capture is slow."}, "known_error": "A random sample, of 69 levels of 25 defects, was repeated in HSE06 in a cell about twice as large, at one k-point. In gaps over 2 eV the levels moved by 0.3% of the gap on average, the relaxation energies by 1.5% of their mean and the barriers by 5% of theirs. In narrower gaps those were 1.3%, 7% and 27%, the last mostly in a few cases. Cross-sections typically moved under twofold, but at worst by over 10⁵ (in Ge). By the later, fuller set of those repeats, about one in nine distances between the minima, and one in seven Huang–Rhys factors, moved by 10% or more. Searching 26 crossings in all coordinates changed their barriers by about 20% of their mean, and lowered 5 by over 0.1 eV. In a small cell, VASP's HSE06 repeated 172 sums of the two relaxation energies to 0.3% of their mean in the wider gaps, and to 0.5% in the narrower. In one more it ended in another electronic state, and was 55% higher. A barrier that rests on an extended curve is rough. Searching 61 defects again, with three times the random moves, found a lower state at 7 of their 183 stable charges (4%).", "definitions": "Q is the mass-weighted distance along the straight line from the higher charge's minimum (x = 0) to the lower's (x = 1). A charge's relaxation energy is its energy at the other's structure above its own minimum. Its phonon energy is from the cell's curvature along Q about that minimum, and its Huang–Rhys factor counts the phonons in its relaxation. A barrier on the curves is the least classical energy at which the two states meet, with the carrier at its band's edge. Tunnelling or a crossing off the line can make a real activation energy far lower, and a repulsive centre's field adds to it. Marcus's is (released − λ)²/4λ, for the mean relaxation energy λ, where the two are within twofold. A capture is inverted if it releases more than the final charge's relaxation energy. Light's energies are vertical ones, between the level and that band's edge. They're given where they lie in the gap and both charges keep the carrier on the defect, and don't show that it glows. A width is at half height, for a Gaussian. It takes one vibration along the line for all those in the cell, and so is narrower than they would give wherever soft and stiff ones both take part. A cross-section is for direct capture by many phonons alone, into one final structure, and is the coefficient over √(3kT/m), with the density-of-states mass. It leaves out capture through excited or hydrogen-like states, other vibrations, Auger capture and light, so a real one can be far larger. The carrier is taken to be in its band, though many oxides trap holes by themselves. A host's atom between the sites, with an empty site beside it, has sometimes just swung aside by about 1 Å, with its bonds whole. A small v is a vacancy.", "notes_with_values_in_HSE06_unless_they_name_another_method": ["Some of these results are doubtful; see the notes after them."], "band_gap_eV": {"HSE06": 6.46, "DD-r²SCAN": 7.68, "HISS": 7.42, "r²SCAN": 5.24}, "level_above_valence_band_eV": {"HSE06": 3.73, "DD-r²SCAN": 4.32, "HISS": 4.41, "r²SCAN": 2.68}, "distance_between_the_minima_u½Å": {"HSE06": 6.52, "DD-r²SCAN": 6.52, "HISS": 6.52, "r²SCAN": 6.47}, "longest_move_of_an_atom_Å": {"HSE06": 0.85, "DD-r²SCAN": 0.85, "HISS": 0.84, "r²SCAN": 0.85}, "part_of_each_relaxation_energy_from_ions_beyond_the_cell_eV": 0.29, "states": [{"charge": 2, "net_spin_μB": 0, "structure_in_HSE06": "A 3-fold site of O is empty. Of the host's other atoms, these have drawn together: Si–O from 3.31 to 1.74 Å. Of the host's other atoms, these have drawn apart: O–Zr from 2.27 to 3.18 Å.", "relaxation_energy_eV": {"HSE06": 2.69, "DD-r²SCAN": 2.75, "HISS": 2.87, "r²SCAN": 2.45}, "phonon_energy_meV": {"HSE06": 74, "DD-r²SCAN": 75, "HISS": 76, "r²SCAN": 72}, "Huang_Rhys_factor": {"HSE06": 35.0, "DD-r²SCAN": 36.0, "HISS": 37.0, "r²SCAN": 33.0}}, {"charge": 1, "net_spin_μB": 1, "structure_in_HSE06": "A 3-fold site of O is empty.", "relaxation_energy_eV": {"HSE06": 1.67, "DD-r²SCAN": 1.76, "HISS": 1.75, "r²SCAN": 1.74}, "phonon_energy_meV": {"HSE06": 45, "DD-r²SCAN": 46, "HISS": 46, "r²SCAN": 45}, "Huang_Rhys_factor": {"HSE06": 34.0, "DD-r²SCAN": 35.0, "HISS": 35.0, "r²SCAN": 35.0}}], "electron_capture": {"reaction": "v_O(+2) + e⁻ → v_O(+1)", "centre": "attractive", "energy_released_eV": {"HSE06": 2.73, "DD-r²SCAN": 3.36, "HISS": 3.01, "r²SCAN": 2.55}, "barrier_on_the_curves_eV": {"HSE06": "not found, as the level stops moving", "DD-r²SCAN": "not found, as the level stops moving", "HISS": "not found, as the level stops moving", "r²SCAN": "not found, as the level stops moving"}, "Marcus's_barrier_eV": {"HSE06": 0.03, "DD-r²SCAN": 0.14, "HISS": 0.05, "r²SCAN": 0.02}, "emitted_light_eV": {"HSE06": 1.06, "DD-r²SCAN": 1.6, "HISS": 1.26, "r²SCAN": 0.81}, "absorbed_light_that_frees_the_carrier_eV": {"HSE06": 5.42, "DD-r²SCAN": 6.12, "HISS": 5.88, "r²SCAN": 5.0}, "no_cross_section": "The curves give none."}, "hole_capture": {"reaction": "v_O(+1) + h⁺ → v_O(+2)", "centre": "repulsive", "energy_released_eV": {"HSE06": 3.73, "DD-r²SCAN": 4.32, "HISS": 4.41, "r²SCAN": 2.68}, "barrier_on_the_curves_eV": {"r²SCAN": 0.02}, "Marcus's_barrier_eV": {"HSE06": 0.27, "DD-r²SCAN": 0.47, "HISS": 0.48, "r²SCAN": 0.04}, "emitted_light_eV": {"HSE06": 1.04, "DD-r²SCAN": 1.56, "HISS": 1.54, "r²SCAN": 0.24}, "its_width_at_0_K_eV": {"HSE06": 0.57, "DD-r²SCAN": 0.58, "HISS": 0.6}, "absorbed_light_that_frees_the_carrier_eV": {"HSE06": 5.4, "DD-r²SCAN": 6.08, "HISS": 6.16, "r²SCAN": 4.43}, "doubts_on_the_cross_section": "The coupling along the line is very weak, as it is where symmetry forbids it, so other vibrations, or a band just past the edge, may carry the capture.", "direct_multiphonon_cross_section_at_300_K_cm²": {"HSE06": 9.4e-24, "DD-r²SCAN": "under 1e-24", "HISS": "under 1e-24", "r²SCAN": 4.1e-21}, "in_HSE06": {"coupling_eV_per_u½Å": 0.0004, "coupling_taken_at": "v_O(+2)", "Sommerfeld_factor_at_300_K": 0.00026, "coefficient_at_300_K_cm³_per_s": 5.6e-17, "cross_section_cm²": {"150 K": "under 1e-24", "450 K": 6.5e-23}, "its_activation_energy_near_300_K_eV": 0.12}}, "agreement_between_methods": {"the_level_lies": {"in the gap's upper half": "HSE06, DD-r²SCAN, HISS and r²SCAN"}, "the_electron's_capture_is": {"inverted": "HSE06, DD-r²SCAN, HISS and r²SCAN"}, "the_hole's_capture_is": {"inverted": "HSE06, DD-r²SCAN, HISS and r²SCAN"}, "range_of_λ_among_the_hybrids_as_percent_of_its_mean": 6}, "atoms_in_HSE06": {"orbital_that_takes_the_carrier": "By Löwdin's projections at x = 0.5 and one k-point, which can make like atoms differ, it has 28% on Zr2 (mostly d), 27% on Zr1 (mostly d) and 19% on Si1 (mostly p), and 1% on the half of the atoms that is furthest from the defect.", "bonds_and_near_distances_that_change_most_Å_from_+2_to_+1": ["Si1–O7 1.742 → 3.280", "Zr1–Si1 4.680 → 3.779", "O7–Zr5 3.176 → 2.277", "Si1–Zr2 3.658 → 3.131", "Zr3–O7 2.334 → 2.135", "O2–Zr2 2.381 → 2.231", "O10–Zr4 2.296 → 2.145", "Zr3–O9 2.143 → 2.248", "Zr1–Zr2 3.972 → 3.875"], "shortest_distances_between_a_vacancy's_neighbours_Å": ["Si–Zr 3.66 → 3.13 (2.99 in the perfect crystal)", "Zr–Zr 3.97 → 3.88 (3.63 in the perfect crystal)", "Zr–Si 4.68 → 3.78 (3.63 in the perfect crystal)"], "columns": "atom | place at x = 0, in Å from the defect's middle | move to x = 1, in Å | moments at x = 0 and 1, in μB | Bader charges likewise", "nearest_atoms": ["Zr1 | 0.00 -2.30 -0.41 | 0.00 0.07 0.00 | 0.00 0.11 | 2.79 2.76", "O1 | 0.00 -0.86 -2.18 | 0.00 0.00 -0.04 | 0.00 0.01 | -1.54 -1.55", "Zr2 | 0.00 1.33 -2.02 | 0.00 -0.03 0.00 | 0.00 0.09 | 2.82 2.78", "O2 | 0.00 2.46 0.07 | 0.00 -0.11 -0.13 | 0.00 0.08 | -1.57 -1.57", "Si1 | 0.00 1.94 1.58 | 0.00 -0.70 -0.47 | 0.00 0.44 | 3.28 2.57", "O3 | 1.24 1.07 2.12 | -0.01 0.14 0.03 | 0.00 0.05 | -1.53 -1.53", "O4 | -1.24 1.08 2.13 | 0.02 0.14 0.02 | 0.00 0.05 | -1.53 -1.53", "O5 | 2.01 1.17 -1.45 | 0.04 0.01 -0.03 | 0.00 0.01 | -1.53 -1.53", "O6 | -2.01 1.18 -1.45 | -0.04 0.00 -0.03 | 0.00 0.01 | -1.53 -1.53", "O7 | 0.00 3.04 2.93 | 0.00 0.26 0.72 | 0.00 0.00 | -1.66 -1.53", "Zr3 | -0.01 1.05 4.14 | 0.01 0.17 -0.04 | 0.00 0.01 | 2.79 2.82", "O8 | 1.23 4.70 1.41 | -0.01 -0.19 0.08 | 0.00 0.00 | -1.53 -1.53", "O9 | 0.00 0.00 6.01 | 0.00 0.00 -0.02 | 0.00 0.00 | -1.52 -1.53", "Zr4 | 0.01 7.86 4.08 | -0.01 -0.02 0.00 | 0.00 0.00 | 2.82 2.82", "O10 | 0.01 5.59 3.72 | 0.00 0.15 -0.07 | 0.00 0.00 | -1.55 -1.53", "Zr5 | -0.01 4.61 5.69 | 0.01 -0.07 -0.12 | 0.00 0.00 | 2.82 2.82"]}, "curves_in_HSE06": {"columns": "x | Q in u½Å | the cell's energy in eV above its own minimum, of v_O(+2) | of v_O(+1). Brackets mark a point that the curve leaves out, as one charge's electrons are changing their state there or before it, and a dash one that wasn't obtained.", "points": ["-0.24 | -1.58 | 2.677 | 4.305", "-0.20 | -1.27 | 1.455 | 3.040", "-0.14 | -0.91 | 0.617 | 2.150", "-0.11 | -0.73 | 0.361 | 1.865", "0.00 | 0.00 | 0.000 | 1.377", "0.12 | 0.82 | 0.213 | 1.413", "0.25 | 1.63 | 0.590 | 1.554", "0.38 | 2.45 | 0.927 | 1.563", "0.50 | 3.26 | 1.168 | 1.355", "0.62 | 4.08 | 1.350 | 0.965", "0.75 | 4.89 | 1.554 | 0.514", "0.88 | 5.71 | 1.877 | 0.148", "1.00 | 6.52 | 2.402 | 0.000", "1.13 | 7.34 | 3.203 | 0.182", "1.23 | 7.99 | 4.071 | 0.620", "1.33 | 8.68 | 5.250 | 1.419", "1.44 | 9.37 | 6.738 | 2.622"]}, "host_crystal": {"primitive_cell_Å": ["3.3114 3.3114 2.9940", "-3.3114 -3.3114 2.9940", "3.3114 -3.3114 -2.9940"], "supercell_matrix": [[-3, -2, -2], [2, 0, -1], [0, -1, 2]], "nearest_image_Å": 13.8, "means_over_directions_in_r²SCAN": {"optical_permittivity": 3.89, "static_permittivity": 12.4, "mean_longitudinal_optical_phonon_meV": 97}, "masses_of_one_band_and_valley_in_HSE06": {"electron": {"density_of_states": 4.3, "harmonic_mean": 3.1}, "hole": {"density_of_states": 3.8, "harmonic_mean": 2.2}}}, "notes_on_the_results": {"notes_with_values_in_HSE06_unless_they_name_another_method": ["v_O(+1) is never the lowest charge (a negative U), by at least 0.34 eV: +2 and 0 are equal at 3.39 eV from the valence band's edge.", "When the lowest v_O(+2) was given an electron, it relaxed to a state 0.71 eV above the lowest v_O(+1).", "In HSE06, DD-r²SCAN, HISS and r²SCAN the level stops moving along the line before it reaches the conduction band. An excited state, which an extended curve may follow, or other motions could still take it there, so this doesn't show that electrons are captured slowly.", "In HSE06, DD-r²SCAN, HISS and r²SCAN a curve has a hump between the minima, so the straight line is a poor path, and its barriers, phonon energies and cross-sections may be far off."]}, "run_times": ["HSE06 relaxation and search for lower electronic states in our DFT code, 4 runs (179 atoms): 23 to 44 s each on one H100.", "HSE06 in our DFT code: both charges' relaxations, the points of both curves, and the searches for lower electronic states (179 atoms): 227 s on one H100.", "HSE06 relaxation of the perfect supercell, and band edges in the primitive cell, in our DFT code (180 atoms): 14 s on one H100.", "HSE06 electron–phonon couplings with the band edges in our DFT code (179 atoms): 218 s on one H100.", "DD-r²SCAN in our DFT code: both charges' relaxations, the points of both curves, and the searches for lower electronic states (179 atoms): 289 s on one H100.", "DD-r²SCAN relaxation of the perfect supercell, and band edges in the primitive cell, in our DFT code (180 atoms): 16 s on one H100.", "HISS in our DFT code: both charges' relaxations, the points of both curves, and the searches for lower electronic states (179 atoms): 289 s on one H100.", "HISS relaxation of the perfect supercell, and band edges in the primitive cell, in our DFT code (180 atoms): 27 s on one H100.", "r²SCAN in our DFT code: both charges' relaxations, the points of both curves, and the searches for lower electronic states (179 atoms): 1,256 s on 32 vCPUs (AMD EPYC 9755).", "r²SCAN relaxation of the perfect supercell, and band edges in the primitive cell, in our DFT code (180 atoms): 18 s on 32 vCPUs (AMD EPYC)."]}